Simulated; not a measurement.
{"formula": "BaLa2MnSe5", "space_group": "I4/mcm", "property": "electric field gradients and quadrupole couplings", "method": {"name": "r²SCAN+rVV10", "program": "dft", "known_error": "In our tests on 74 crystals, none a known magnet or with a U, 83 quadrupole couplings lay typically 10% from the measured ones, but small ones can be far off, and in four salts with nearly degenerate d orbitals Fe's Mössbauer splittings were mostly 1.6 to 3 times too large."}, "notes": ["The gradients are for atoms at rest. Vzz is the tensor's principal value of largest size. A coupling is the size of eQVzz/h, for the isotope's tabulated quadrupole moment Q (Stone, IAEA, INDC(NDS)-0833, 2021). A site's number counts its element's sites in the structure's order.", "The gradients are those of the magnetic state, whose order, uneven filling of the orbitals or slight distortion can give a site a gradient or an asymmetry that the structure's symmetry forbids. Where it makes a site's atoms differ, the largest is given. An NQR line leaves out the hyperfine field of that order, which would split it.", "The remaining notes are on the crystal's structure and ground state.", "Without a U, the gap in r²SCAN+rVV10 of a compound with moments on an open d shell can be several times too narrow.", "r²SCAN+rVV10 can choose the wrong magnetic order, or give one to a crystal that really has none."], "values": {"sites": {"Ba": {"Vzz_1e21_V_per_m2": -2.37, "asymmetry": 0.0, "isotope": "137Ba", "quadrupole_coupling_size_MHz": 13.5, "highest_NQR_line_MHz": 6.76}, "La": {"Vzz_1e21_V_per_m2": -3.61, "asymmetry": 0.31, "isotope": "139La", "quadrupole_coupling_size_MHz": 18.0, "highest_NQR_line_MHz": 3.82}, "Mn": {"Vzz_1e21_V_per_m2": -2.85, "asymmetry": 0.0, "Vzz_axis": "along c", "isotope": "55Mn", "quadrupole_coupling_size_MHz": 22.7, "highest_NQR_line_MHz": 6.82}, "Se1": {"Vzz_1e21_V_per_m2": -4.83, "asymmetry": 0.0}, "Se2": {"Vzz_1e21_V_per_m2": 3.62, "asymmetry": 0.28}}}, "structure": {"cell": {"a": 8.274, "c": 14.383}, "sites": [["Ba", "4a", 0, 0, 0.25], ["La", "8h", 0.1591, 0.6591, 0], ["Mn", "4b", 0, 0.5, 0.25], ["Se", "4c", 0, 0, 0], ["Se", "16l", 0.1545, 0.6545, 0.3642]], "relaxed_in": "r²SCAN+rVV10", "starting_structure": "a guess, made by putting other elements into another crystal's structure, and relaxing or resizing it with learned potentials"}, "ground_state": {"method": "r²SCAN+rVV10", "program": "dft", "energy_above_hull_meV_per_atom": 0, "magnetic_order": "antiferromagnetic"}, "notes_on_the_results": {"notes": ["By Löwdin's projections, Mn's d orbitals hold 5.43 electrons, and dxy + dx²−y² − (dxz + dyz)/2 − dz² is −0.05, with z along the axis of Vzz. These counts move charge from anions to cations, so they compare only between sites with like neighbours, and to about 0.03 electron. A positive imbalance makes Vzz more positive, but uneven p orbitals, which aren't counted, often outweigh it."]}, "run_times": {"this_property": ["r²SCAN+rVV10 single point with electric field gradients (18 atoms, 75 k-points, spin-polarised): 55 s on 16 vCPUs (AMD EPYC).", "r²SCAN+rVV10 single point (18 atoms, 75 k-points, spin-polarised): 69 s on 16 vCPUs (AMD EPYC).", "Together these used 33 vCPU-minutes."]}}